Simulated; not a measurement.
{"formula": "Ba3MgGeN4", "space_group": "Pnna", "property": "electronic permittivity and Born charges", "method": {"name": "HSE06 perturbation theory, with the ions held, on the structure from r²SCAN", "program": "dft", "known_error": "In our tests of HSE06 on 19 crystals without moments, the electronic permittivity was typically 2% from the measured one, and at worst 35% too low."}, "notes": ["The indices and the reflectance, at normal incidence, hold well below the gap and above the vibrations, and the polarisability is by Clausius and Mossotti's relation. A single permittivity is a mean over directions, and the single index and the reflectance follow from the mean electronic permittivity. The principal indices are listed lowest first, and the birefringence is their spread.", "Tensors have x along a and y in the plane of a and b, and a Born tensor is that of the atom at its site's listed position, with a row for each direction of the field. An element's sites are numbered in the structure's order.", "The structure's stability wasn't tested in HSE06.", "The remaining notes are on the crystal's structure and ground state.", "The gap in r²SCAN is typically 20 to 30% too narrow, by our tests."], "caution": "Some of these results are doubtful; see the notes after them.", "values": {"electronic_permittivity": 5.65, "refractive_index": 2.38, "principal_refractive_indices": [2.355, 2.386, 2.389], "birefringence": 0.034, "reflectance_below_the_gap": 0.166, "electronic_polarisability_Å3_per_formula_unit": 24.2, "electronic_permittivity_tensor": [[5.54, 0, 0], [0, 5.71, 0], [0, 0, 5.69]], "born_charges_e": [{"site": "Ba1", "mean": 2.73, "tensor": [[3.06, -0.14, 0], [-0.17, 2.07, 0], [0, 0, 3.05]]}, {"site": "Ba2", "mean": 2.69, "tensor": [[2.55, -0.26, 0.26], [-0.31, 2.86, 0.04], [0.16, 0.08, 2.67]]}, {"site": "Mg", "mean": 1.5, "tensor": [[1.13, 0, 0], [0, 2.19, 0], [0, 0.01, 1.18]]}, {"site": "Ge", "mean": 2.71, "tensor": [[2.67, -0.05, 0], [-0.04, 3.09, 0], [0, 0, 2.35]]}, {"site": "N1", "mean": -3.06, "tensor": [[-3.18, 0.11, -0.61], [0.22, -2.99, 0.32], [-0.49, 0.32, -3.02]]}, {"site": "N2", "mean": -3.09, "tensor": [[-2.79, 0.48, -0.32], [0.46, -3.55, 0.29], [-0.28, 0.3, -2.94]]}]}, "structure": {"cell": {"a": 6.217, "b": 10.576, "c": 10.141}, "sites": [["Ba", "4c", 0.25, 0, 0.0904], ["Ba", "8e", 0.1147, 0.1558, 0.41], ["Mg", "4d", 0.6618, 0.25, 0.25], ["Ge", "4c", 0.25, 0, 0.7666], ["N", "8e", 0.0282, 0.0838, 0.6661], ["N", "8e", 0.1315, 0.6352, 0.6334]], "relaxed_in": "r²SCAN", "starting_structure": "a calculated one from the Materials Project"}, "ground_state": {"method": "r²SCAN", "program": "dft", "energy_above_hull_meV_per_atom": 0, "magnetic_order": "none"}, "notes_on_the_results": {"notes": ["Those differ slightly, which adds to the error of any difference between the runs, and can by itself fail a check.", "The field's k-mesh was a little too coarse. So HSE06's response is corrected by two thirds of the change that r²SCAN shows from that mesh to a converged one, since HSE06's electronic permittivity changed by about that share in our tests. Uncorrected, the mean electronic permittivity is 5.60."]}, "run_times": {"this_property": ["HSE06 single point (36 atoms, 12 k-points): 47 s on 16 vCPUs (AMD EPYC).", "HSE06 DFPT permittivity and Born charges with their ground state (36 atoms, 12 k-points): 31 min on 32 vCPUs (AMD EPYC).", "r²SCAN DFPT permittivity and Born charges with their ground state (36 atoms, 12 k-points): 3.0 min on 16 vCPUs (AMD EPYC).", "r²SCAN DFPT permittivity and Born charges with their ground state (36 atoms, 24 k-points, further k-points of its own for the field's response): 52 s on 16 vCPUs (AMD EPYC).", "Together these used 18 vCPU-hours."]}}